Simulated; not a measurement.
{"formula": "AlMoO(PO4)2", "space_group": "P4/ncc", "property": "electronic permittivity and Born charges", "method": {"name": "HSE06 perturbation theory, with the ions held, on the structure from r²SCAN+U (U = 2.7 eV on Mo), in its magnetic order", "program": "dft", "known_error": "In our tests of HSE06 on 15 magnetic insulators, beside four in which it gave no value or didn't finish, the electronic permittivity was typically 6% from the measured one, and no crystal's mean error was much over 10%, except in two compounds of Eu, whose values were 20 and 51% too high, but no tested crystal had a moment on a 4d or 5d metal."}, "notes": ["The indices and the reflectance, at normal incidence, hold well below the gap and above the vibrations, and the polarisability is by Clausius and Mossotti's relation. A single permittivity is a mean over directions, and the single index and the reflectance follow from the mean electronic permittivity. The principal indices are listed lowest first, and the birefringence is their spread.", "Tensors have x along a and y in the plane of a and b, and a Born tensor is that of the atom at its site's listed position, with a row for each direction of the field. An element's sites are numbered in the structure's order.", "The structure's stability wasn't tested in HSE06.", "The remaining notes are on the crystal's structure and ground state.", "The gap in r²SCAN+U may be too narrow, but a U on Mo or W can also open a gap in a crystal that is really a metal.", "r²SCAN+U can choose the wrong magnetic order, or give one to a crystal that really has none.", "A U can give moments to a compound with one d electron that really has none, as it does the metal SrVO₃, and VO₂, whose ions really pair."], "caution": "Some of these results are doubtful; see the notes after them.", "values": {"electronic_permittivity": 2.81, "refractive_index": 1.68, "principal_refractive_indices": [1.638, 1.693, 1.693], "birefringence": 0.055, "reflectance_below_the_gap": 0.064, "electronic_polarisability_Å3_per_formula_unit": 15.2, "electronic_permittivity_tensor": [[2.87, 0, 0], [0, 2.87, 0], [0, 0, 2.68]], "born_charges_e": [{"site": "Al", "mean": 3.03, "tensor": [[2.92, 0.13, 0], [-0.13, 2.92, 0], [0, 0, 3.23]]}, {"site": "Mo", "mean": 4.78, "tensor": [[4.95, -0.63, 0], [0.63, 4.95, 0], [0, 0, 4.44]]}, {"site": "P", "mean": 4.18, "tensor": [[4.46, 0.81, -0.29], [0.81, 4.46, -0.29], [-0.04, -0.04, 3.61]]}, {"site": "O1", "mean": -1.3, "tensor": [[-0.54, -0.01, 0], [0.01, -0.54, 0], [0, 0, -2.84]]}, {"site": "O2", "mean": -1.98, "tensor": [[-1.78, -1.33, 0.36], [-1.18, -3.2, 0.54], [0.23, 0.41, -0.97]]}, {"site": "O3", "mean": -1.73, "tensor": [[-1.55, -0.3, 0.59], [-0.33, -1.61, 0.62], [0.56, 0.69, -2.04]]}]}, "structure": {"origin_choice": 2, "cell": {"a": 8.812, "c": 8.718}, "sites": [["Al", "4b", 0.75, 0.25, 0], ["Mo", "4c", 0.25, 0.25, 0.1708], ["P", "8f", 0.0651, 0.9349, 0.25], ["O", "4c", 0.25, 0.25, 0.4793], ["O", "16g", 0.085, 0.1067, 0.2265], ["O", "16g", 0.1178, 0.6512, 0.6084]], "relaxed_in": "r²SCAN+U (U = 2.7 eV on Mo)", "starting_structure": "a measured one from the Crystallography Open Database"}, "ground_state": {"method": "r²SCAN+U", "program": "dft", "energy_above_hull_meV_per_atom": 0, "magnetic_order": "antiferromagnetic"}, "notes_on_the_results": {"notes": ["Those differ slightly, which adds to the error of any difference between the runs, and can by itself fail a check.", "The field's k-mesh was a little too coarse. So HSE06's response is corrected by half of the change that PBEsol+U shows from that mesh to a converged one, since HSE06's electronic permittivity changed by about that share in our tests. Uncorrected, the mean electronic permittivity is 2.79."]}, "run_times": {"this_property": ["HSE06 single point (52 atoms, 4 k-points, spin-polarised): 4.5 min on 16 vCPUs (AMD EPYC).", "HSE06 DFPT permittivity and Born charges with their ground state (52 atoms, 4 k-points, spin-polarised): 32 min on 32 vCPUs (AMD EPYC).", "PBEsol+U single point, 2 runs (52 atoms, 3×3×3 k-mesh, spin-polarised): 21 to 28 s each on 16 vCPUs (AMD EPYC).", "PBEsol+U search for the lowest filling of the orbitals (52 atoms, 4 k-points, spin-polarised, light settings): 44 s on 4 vCPUs (AMD EPYC).", "PBEsol+U single point (52 atoms, 54 k-points, spin-polarised): 31 s on 16 vCPUs (AMD EPYC).", "PBEsol+U single point with band energies, 2 runs (52 atoms, 54 k-points, spin-polarised): 80 s (bands at 37 k-points) and 1.8 min (bands at 54 k-points) on 16 vCPUs (AMD EPYC).", "PBEsol+U DFPT permittivity and Born charges with their ground state (52 atoms, 4 k-points, spin-polarised): 2.5 min on 16 vCPUs (AMD EPYC).", "PBEsol+U DFPT permittivity and Born charges with their ground state (52 atoms, 3×3×3 k-mesh, further k-points of its own for the field's response, spin-polarised): 1.7 min on 16 vCPUs (AMD EPYC).", "Together these used 20 vCPU-hours."]}}